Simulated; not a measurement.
{"formula": "Ag2B4O7", "space_group": "P-1", "property": "electric field gradients and quadrupole couplings", "method": {"name": "r²SCAN", "program": "dft", "known_error": "In our tests on 74 crystals, 83 quadrupole couplings of various elements lay typically 10% from the measured ones, and within 25% four times in five, though small ones can be far off."}, "notes": ["The gradients are for atoms at rest. Vzz is the tensor's principal value of largest size. A coupling is the size of eQVzz/h, for the isotope's tabulated quadrupole moment Q (Stone, IAEA, INDC(NDS)-0833, 2021). A site's number counts its element's sites in the structure's order.", "The remaining notes are on the crystal's structure and ground state.", "r²SCAN puts Cu's and Ag's filled d levels too high, so such a compound's gap is typically 0.8 to 1.5 eV too narrow, and can close."], "caution": "Some of these results are doubtful; see the notes after them.", "values": {"sites": {"Ag1": {"Vzz_1e21_V_per_m2": 8.17, "asymmetry": 0.54}, "Ag2": {"Vzz_1e21_V_per_m2": 11.5, "asymmetry": 0.3}, "Ag3": {"Vzz_1e21_V_per_m2": -10.7, "asymmetry": 0.99}, "Ag4": {"Vzz_1e21_V_per_m2": 4.89, "asymmetry": 0.88}, "B1": {"Vzz_1e21_V_per_m2": -0.45, "asymmetry": 0.37, "Vzz_axis": "at 23° to its shortest bond (to O)", "isotope": "11B", "quadrupole_coupling_size_MHz": 0.438, "highest_NQR_line_MHz": 0.224}, "B2": {"Vzz_1e21_V_per_m2": 2.7, "asymmetry": 0.06, "Vzz_axis": "at 87° to its shortest bond (to O)", "isotope": "11B", "quadrupole_coupling_size_MHz": 2.65, "highest_NQR_line_MHz": 1.32}, "B3": {"Vzz_1e21_V_per_m2": -0.38, "asymmetry": 0.69, "Vzz_axis": "at 18° to its shortest bond (to O)", "isotope": "11B", "quadrupole_coupling_size_MHz": 0.378, "highest_NQR_line_MHz": 0.203}, "B4": {"Vzz_1e21_V_per_m2": -0.56, "asymmetry": 0.48, "Vzz_axis": "at 21° to its shortest bond (to O)", "isotope": "11B", "quadrupole_coupling_size_MHz": 0.551, "highest_NQR_line_MHz": 0.286}, "B5": {"Vzz_1e21_V_per_m2": 2.57, "asymmetry": 0.04, "Vzz_axis": "at 87° to its shortest bond (to O)", "isotope": "11B", "quadrupole_coupling_size_MHz": 2.52, "highest_NQR_line_MHz": 1.26}, "B6": {"Vzz_1e21_V_per_m2": 2.5, "asymmetry": 0.08, "Vzz_axis": "at 88° to its shortest bond (to O)", "isotope": "11B", "quadrupole_coupling_size_MHz": 2.45, "highest_NQR_line_MHz": 1.23}, "B7": {"Vzz_1e21_V_per_m2": 2.64, "asymmetry": 0.03, "Vzz_axis": "at 89° to its shortest bond (to O)", "isotope": "11B", "quadrupole_coupling_size_MHz": 2.59, "highest_NQR_line_MHz": 1.29}, "B8": {"Vzz_1e21_V_per_m2": -0.38, "asymmetry": 0.45, "Vzz_axis": "at 34° to its shortest bond (to O)", "isotope": "11B", "quadrupole_coupling_size_MHz": 0.376, "highest_NQR_line_MHz": 0.194}, "O1": {"Vzz_1e21_V_per_m2": 7.06, "asymmetry": 0.61, "isotope": "17O", "quadrupole_coupling_size_MHz": 4.37, "highest_NQR_line_MHz": 1.23}, "O2": {"Vzz_1e21_V_per_m2": -7.59, "asymmetry": 0.96, "isotope": "17O", "quadrupole_coupling_size_MHz": 4.7, "highest_NQR_line_MHz": 1.25}, "O3": {"Vzz_1e21_V_per_m2": -8.89, "asymmetry": 0.96, "isotope": "17O", "quadrupole_coupling_size_MHz": 5.5, "highest_NQR_line_MHz": 1.47}, "O4": {"Vzz_1e21_V_per_m2": 8.92, "asymmetry": 0.99, "isotope": "17O", "quadrupole_coupling_size_MHz": 5.52, "highest_NQR_line_MHz": 1.46}, "O5": {"Vzz_1e21_V_per_m2": 7.74, "asymmetry": 0.84, "isotope": "17O", "quadrupole_coupling_size_MHz": 4.79, "highest_NQR_line_MHz": 1.3}, "O6": {"Vzz_1e21_V_per_m2": 8.42, "asymmetry": 0.71, "isotope": "17O", "quadrupole_coupling_size_MHz": 5.21, "highest_NQR_line_MHz": 1.45}, "O7": {"Vzz_1e21_V_per_m2": 7.66, "asymmetry": 0.34, "isotope": "17O", "quadrupole_coupling_size_MHz": 4.74, "highest_NQR_line_MHz": 1.39}, "O8": {"Vzz_1e21_V_per_m2": -7.98, "asymmetry": 0.71, "isotope": "17O", "quadrupole_coupling_size_MHz": 4.94, "highest_NQR_line_MHz": 1.37}, "O9": {"Vzz_1e21_V_per_m2": 7.5, "asymmetry": 0.26, "isotope": "17O", "quadrupole_coupling_size_MHz": 4.64, "highest_NQR_line_MHz": 1.37}, "O10": {"Vzz_1e21_V_per_m2": 7.0, "asymmetry": 0.54, "isotope": "17O", "quadrupole_coupling_size_MHz": 4.33, "highest_NQR_line_MHz": 1.24}, "O11": {"Vzz_1e21_V_per_m2": 6.9, "asymmetry": 0.4, "isotope": "17O", "quadrupole_coupling_size_MHz": 4.27, "highest_NQR_line_MHz": 1.24}, "O12": {"Vzz_1e21_V_per_m2": 7.25, "asymmetry": 0.69, "isotope": "17O", "quadrupole_coupling_size_MHz": 4.49, "highest_NQR_line_MHz": 1.25}, "O13": {"Vzz_1e21_V_per_m2": 9.36, "asymmetry": 0.65, "isotope": "17O", "quadrupole_coupling_size_MHz": 5.79, "highest_NQR_line_MHz": 1.63}, "O14": {"Vzz_1e21_V_per_m2": 7.96, "asymmetry": 0.53, "isotope": "17O", "quadrupole_coupling_size_MHz": 4.93, "highest_NQR_line_MHz": 1.41}}}, "structure": {"cell": {"a": 6.222, "b": 8.939, "c": 10.397, "alpha": 88.16, "beta": 74.96, "gamma": 78.23}, "sites": [["Ag", "2i", 0.0822, 0.1328, 0.0349], ["Ag", "2i", 0.1442, 0.5021, 0.0924], ["Ag", "2i", 0.2638, 0.9312, 0.4607], ["Ag", "2i", 0.3034, 0.617, 0.5299], ["B", "2i", 0.0136, 0.1395, 0.7383], ["B", "2i", 0.1183, 0.3047, 0.5521], ["B", "2i", 0.2841, 0.3043, 0.7475], ["B", "2i", 0.3223, 0.3018, 0.3207], ["B", "2i", 0.3578, 0.9176, 0.7288], ["B", "2i", 0.3944, 0.5508, 0.8094], ["B", "2i", 0.4028, 0.8378, 0.1554], ["B", "2i", 0.4881, 0.7685, 0.9074], ["O", "2i", 0.0394, 0.7759, 0.3793], ["O", "2i", 0.093, 0.2373, 0.8158], ["O", "2i", 0.1115, 0.345, 0.4238], ["O", "2i", 0.1808, 0.9139, 0.1793], ["O", "2i", 0.195, 0.007, 0.6782], ["O", "2i", 0.2635, 0.4437, 0.8239], ["O", "2i", 0.2749, 0.344, 0.6087], ["O", "2i", 0.2922, 0.2766, 0.191], ["O", "2i", 0.3349, 0.8985, 0.8621], ["O", "2i", 0.3688, 0.6368, 0.9216], ["O", "2i", 0.4617, 0.4255, 0.3109], ["O", "2i", 0.4574, 0.1614, 0.3637], ["O", "2i", 0.4646, 0.1974, 0.9702], ["O", "2i", 0.4945, 0.7997, 0.2618]], "relaxed_in": "r²SCAN", "starting_structure": "a calculated one from the Open Quantum Materials Database"}, "ground_state": {"method": "r²SCAN", "program": "dft", "energy_above_hull_meV_per_atom": 10, "magnetic_order": "none"}, "notes_on_the_results": {"notes": ["By Löwdin's projections, B2's p orbital along the axis of Vzz holds 0.51 electrons, and the two across it 0.63 each on average; B5's p orbital along the axis of Vzz holds 0.54 electrons, and the two across it 0.62 each on average; B7's p orbital along the axis of Vzz holds 0.50 electrons, and the two across it 0.62 each on average. These counts move charge from anions to cations, so they compare only between sites with like neighbours, and to about 0.03 electron. In our tests an imbalance of under 0.2 electron followed the gradient poorly.", "Where the asymmetry is near 1, Vzz's sign and axis say little."]}, "run_times": {"this_property": ["r²SCAN single point with electric field gradients (52 atoms, 84 k-points): 35 s on 16 vCPUs (AMD EPYC).", "r²SCAN single point (52 atoms, 84 k-points): 50 s on 16 vCPUs (AMD EPYC).", "Together these used 23 vCPU-minutes."]}}